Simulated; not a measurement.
{"formula": "LiAc3Co2O9", "space_group": "P-3m1", "property": "effective masses", "method": {"name": "r²SCAN+U without spin–orbit coupling or phonons, as the bare bands' conductivity masses, averaged over each edge's carriers at 300 K", "program": "The DFT code and BoltzTraP2 26.3.1"}, "notes": ["A carrier's mass is the harmonic mean over directions.", "The distance to the next band is the least at one k-point, among the states within 0.1 eV of the edge.", "The masses are averaged over magnetic domains.", "Spin–orbit coupling on its heavy atoms can change the masses markedly.", "The moments are held in their order, which a real crystal may have lost at 300 K. Another order, even of nearly the same energy, can halve or double a heavy mass.", "These masses can depend strongly on the U, and with the same U two codes differed by a quarter in one of our tests. Real carriers in such a crystal may hop as small polarons, which are left out.", "The remaining notes are on the crystal's structure and ground state.", "In our tests on oxides, the gap in r²SCAN with a U missed measured ones by 0.5 eV on average, and was about as often too wide as too narrow.", "With spin–orbit coupling a gap in r²SCAN+U is usually too narrow, so it needn't be nearer the real one than the gap without.", "r²SCAN+U can choose the wrong magnetic order, or give one to a crystal that really has none."], "caution": "Some of these results are doubtful; see the notes after them.", "values": {"electron_mass_mₑ": 1.4, "electron_masses_by_direction_mₑ": {"in the ab plane": 1.2, "along c": 1.6}, "electron_density_of_states_mass_mₑ": 2.1, "effective_density_of_conduction_states_at_300_K_per_cm3": 7.8e+19, "distance_to_the_next_conduction_band_of_its_spin_eV": 0.34, "hole_mass_mₑ": 3.4, "hole_masses_by_direction_mₑ": {"in the ab plane": 2.9, "along c": 5.3}, "hole_density_of_states_mass_mₑ": 6.2, "effective_density_of_valence_states_at_300_K_per_cm3": 3.9e+20, "distance_to_the_next_valence_band_of_its_spin_eV": 0.0}, "structure": {"cell": {"a": 5.49, "c": 6.745}, "sites": [["Li", "1a", 0, 0, 0], ["Co", "2d", "1/3", "2/3", 0.3296], ["Ac", "1b", 0, 0, 0.5], ["Ac", "2d", "1/3", "2/3", 0.8367], ["O", "3f", 0.5, 0, 0.5], ["O", "6i", 0.175, 0.825, 0.1768]], "relaxed_in": "r²SCAN+U (U = 2.3 eV on Co)", "starting_structure": "a calculated one from the Alexandria database"}, "ground_state": {"method": "r²SCAN+U", "program": "dft", "energy_above_hull_meV_per_atom": 0, "magnetic_order": "antiferromagnetic"}, "notes_on_the_results": {"notes": ["The gap of these bands, 1.22 eV, is well under HSE06's, 2.26, but HSE06 can overstate the gaps of such compounds, so either may be the nearer.", "The magnetic cell is twice as large as the crystal's primitive cell. That folds the bands, so the next band can be the same one, brought from another wavevector.", "The remaining notes are on the crystal's structure and ground state.", "The ground state's band edges weren't searched for again with spin–orbit coupling, so its gap with that may be too wide."], "on_the_method": {"known_error": "We have no test on magnets or on bands as narrow as its holes', whose masses depend strongly on the functional and the U, and whose real carriers often hop as small polarons."}}, "run_times": {"this_property": ["r²SCAN+U single point with band energies, 7 runs (30 atoms, 144 k-points, spin-polarised): from 36 s (bands at 2 k-points) to 5.4 min (bands at 256 k-points) on 16 vCPUs, summing to 18 min.", "BoltzTraP2, band interpolation and Boltzmann transport (30 atoms, 28 bands, 579 irreducible k-points): 31 s on 4 vCPUs (AMD EPYC).", "Together these used 5.0 vCPU-hours."]}}